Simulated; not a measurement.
{"formula": "La3Ni2P2N3", "space_group": "I4/mmm", "property": "electric field gradients and quadrupole couplings", "method": {"name": "r²SCAN", "program": "our DFT code", "known_error": "In our tests on 74 crystals, 83 quadrupole couplings of various elements lay typically 10% from the measured ones, and within 25% four times in five, though small ones can be far off."}, "notes": ["The gradients are for atoms at rest. Vzz is the tensor's principal value of largest size. A coupling is the size of eQVzz/h, for the isotope's tabulated quadrupole moment Q (Stone, IAEA, INDC(NDS)-0833, 2021). A site's number counts its element's sites in the structure's order.", "The gradient at Ni is less sure than the known error says. In our repeats of gradients over 0.3 × 10²¹ V/m² that passed our other checks, our DFT code's and VASP's sizes differed by over a quarter at 17 of 48 sites of Ni and 12 of 44 of Ir, against 4% of all others."], "caution": "Some of these results are doubtful; see the notes after them.", "values": {"sites": {"La1": {"Vzz_1e21_V_per_m2": -3.1, "asymmetry": 0.0, "isotope": "139La", "quadrupole_coupling_size_MHz": 15.4, "highest_NQR_line_MHz": 3.31}, "La2": {"Vzz_1e21_V_per_m2": -3.91, "asymmetry": 0.0, "isotope": "139La", "quadrupole_coupling_size_MHz": 19.5, "highest_NQR_line_MHz": 4.17}, "Ni": {"Vzz_1e21_V_per_m2": -0.94, "asymmetry": 0.0, "isotope": "61Ni", "quadrupole_coupling_size_MHz": 3.67, "highest_NQR_line_MHz": 1.83}, "P": {"Vzz_1e21_V_per_m2": 3.5, "asymmetry": 0.0}, "N1": {"Vzz_1e21_V_per_m2": 0.54, "asymmetry": 0.0, "Vzz_axis": "along c (towards a neighbouring La)", "isotope": "14N", "quadrupole_coupling_size_MHz": 0.269, "highest_NQR_line_MHz": 0.202}, "N2": {"Vzz_1e21_V_per_m2": 2.09, "asymmetry": 0.0, "Vzz_axis": "along c (towards a neighbouring P)", "isotope": "14N", "quadrupole_coupling_size_MHz": 1.03, "highest_NQR_line_MHz": 0.773}}}, "structure": {"cell": {"a": 3.803, "c": 21.396}, "sites": [["La", "2a", 0, 0, 0], ["La", "4e", 0, 0, 0.3766], ["Ni", "4d", 0, 0.5, 0.25], ["P", "4e", 0, 0, 0.1951], ["N", "2b", 0, 0, 0.5], ["N", "4e", 0, 0, 0.1152]], "relaxed_in": "r²SCAN", "starting_structure": "a guess, made by putting other elements into another crystal's structure, and relaxing or resizing it with learned potentials"}, "ground_state": {"method": "r²SCAN", "program": "our DFT code", "energy_above_hull_meV_per_atom": 0, "magnetic_order": "none"}, "notes_on_the_results": {"notes": ["By Löwdin's projections, N1's p orbital along the axis of Vzz holds 1.36 electrons, and the two across it 1.39 each on average; N2's p orbital along the axis of Vzz holds 1.31 electrons, and the two across it 1.45 each on average. These counts move charge from anions to cations, so they compare only between sites with like neighbours, and to about 0.03 electron. In our tests an imbalance of under 0.2 electron followed the gradient poorly.", "At La1, La2, Ni and P, a coarser mesh of k-points may change the gradient by up to a quarter, or by 0.04 × 10²¹ V/m² where it is small."]}, "run_times": {"this_property": ["Our DFT code, r²SCAN single point with electric field gradients (10 atoms, 2,700 k-points): 23 s on 16 vCPUs (AMD EPYC).", "Our DFT code, r²SCAN single point with electric field gradients (10 atoms, 1,152 k-points): 40 s on 4 vCPUs (AMD EPYC).", "Our DFT code, r²SCAN single point (10 atoms, 675 k-points): 30 s on 4 vCPUs (AMD EPYC).", "Together these used 11 vCPU-minutes."]}}